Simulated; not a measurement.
{"formula": "ZrS2", "space_group": "P-3m1", "property": "core-level binding energy in X-ray photoemission", "of": {"line": "S 2p3/2"}, "method": {"name": "HSE06 without the valence electrons' spin–orbit coupling, with a core electron taken out of one atom in a supercell of 54 atoms, and the valence electrons relaxed (ΔSCF)", "program": "dft", "known_error": "In our tests without moments, this calculation in HSE06 missed 25 measured lines of B to Ti by 0.45 eV on average, mostly on the low side."}, "notes": ["The hole leaves the supercell charged. The DFT code adds 0.23 eV for its periodic images, with the electrons' permittivity of 5.1 to 9.6 that it gives in r²SCAN.", "Counted from the valence band's top, an energy tells as much of that top as of the atom's charge, and a spectrum that is counted from the Fermi level would lie higher.", "The energies are the calculation's own, with no measured line to set their scale. In the supercell, the DFT code's search for a lower state of the electrons was off. Satellites, vibrations and surfaces are left out.", "The remaining notes are on the crystal's structure and ground state.", "The gap in r²SCAN+rVV10 is typically 20 to 30% too narrow, by our tests."], "structure": {"cell": {"a": 3.674, "c": 5.862}, "sites": [["Zr", "1a", 0, 0, 0], ["S", "2d", "1/3", "2/3", 0.2461]], "relaxed_in": "r²SCAN+rVV10", "starting_structure": "a calculated one from the Materials Project"}, "values": {"binding_energy_from_the_valence_band_top_eV": 160.03, "counted_from": "the valence band's top"}, "ground_state": {"method": "r²SCAN+rVV10", "program": "dft", "energy_above_hull_meV_per_atom": 0, "magnetic_order": "none"}, "notes_on_the_results": {"notes": ["The same calculation in plain r²SCAN gives 162.33 eV. Part of that difference is the core's own, and alike in all of the element's crystals."]}, "run_times": {"this_property": ["HSE06 single point (3 atoms, 196 k-points): 7 s on 16 vCPUs (AMD EPYC).", "r²SCAN DFPT permittivity and Born charges with their ground state (3 atoms, 576 k-points, 576-point k-mesh for the density and further k-points of its own for the field's response): 10 s on 4 vCPUs (AMD EPYC).", "pydefect, image-charge correction: 2 s on 4 vCPUs (AMD EPYC).", "HSE06 ΔSCF core-level binding energy from a ground state and a spin-polarised core-hole run (54 atoms, 9 k-points): 9.6 min on 32 vCPUs (AMD EPYC).", "r²SCAN+rVV10 single point (3 atoms, 162 k-points): 5 s on 4 vCPUs (AMD EPYC).", "r²SCAN single point (3 atoms, 162 k-points): 4 s on 4 vCPUs (AMD EPYC).", "r²SCAN ΔSCF core-level binding energy from a ground state and a spin-polarised core-hole run (54 atoms, 9 k-points): 55 s on 16 vCPUs (AMD EPYC).", "Together these used 5.4 vCPU-hours."]}}